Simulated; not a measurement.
{"formula": "Hf3N4", "space_group": "I-43d", "property": "Pockels effect", "method": {"name": "r²SCAN perturbation theory for χ⁽²⁾, the Raman tensors, the Born charges and the vibrations at Γ, in a clamped cell at 0 K and at low optical frequency", "program": "The DFT code, with our own scripts for combining those by Veithen, Gonze and Ghosez's formula", "known_error": "In our tests on three crystals whose gaps in r²SCAN are under 1.5 eV, CdSe's r was 0.9 times the measured one, GaAs's 1.4 times, and CuCl's had the wrong sign."}, "notes": ["r is in Voigt's notation, with x, y and z along a, b and c. Symmetry gives the entries that aren't listed, and all change sign in the inverted crystal.", "Each largest value is over all polarisations of the light and directions of the field. The field's sense, which isn't given, is the one that makes r positive, and its parts' signs follow that.", "A field E changes the refractive index n by −n³rE/2.", "A direction in square brackets is a lattice vector's.", "The values leave out spin–orbit coupling.", "The remaining notes are on the crystal's structure and ground state.", "The measured crystal that matches it was made under high pressure, and may be only metastable at normal pressure.", "A real form can lie above another if it is made at high pressure or temperature. DFT can also misrank two forms, as r²SCAN puts rutile above anatase, and hcp Co above bcc.", "The gap in r²SCAN is typically 20 to 30% too narrow, by our tests.", "With spin–orbit coupling a gap in r²SCAN is usually too narrow, so it needn't be nearer the real one than the gap without."], "caution": "The crystal's structure or ground state is in some doubt; see the notes after the results.", "values": {"largest_r_pm_per_V": 1.05, "largest_n3r_pm_per_V": 33.6, "largest_n3r_over_the_permittivity_along_the_field_pm_per_V": 0.82, "of_the_largest_r": {"light_polarised": "along [111]", "field": "along [111]", "electrons_part_pm_per_V": -0.25, "ions_part_pm_per_V": 1.3, "clamped_permittivity_along_the_field": 41.0, "vibrations_that_give_most": [{"frequency_cm-1": 319, "part_pm_per_V": 1.55, "kinetic_energy": "79% on N and 21% on Hf"}, {"frequency_cm-1": 412, "part_pm_per_V": -0.43, "kinetic_energy": "97% on N"}]}, "r_pm_per_V": {"r41": 0.91}, "electrons_parts_pm_per_V": {"r41": -0.22}, "ions_parts_pm_per_V": {"r41": 1.13}, "refractive_index": 3.177}, "structure": {"cell": {"a": 6.707}, "sites": [["Hf", "12a", 0.375, 0, 0.25], ["N", "16c", 0.065, 0.065, 0.065]], "relaxed_in": "r²SCAN", "starting_structure": "a measured one from the Crystallography Open Database"}, "ground_state": {"method": "r²SCAN", "program": "dft", "energy_above_hull_meV_per_atom": 87, "magnetic_order": "none"}, "notes_on_the_results": {"notes": ["The electrons' response keeps r²SCAN's own gap, which is about 1.4 eV on its k-mesh, though a mesh can miss the band edges. The cell is clamped, as above its acoustic resonances, so the part that a piezoelectric strain adds is left out.", "The product n³r is largest for about the same light and field as r.", "The ratio of n³r to the clamped permittivity along the field is largest for about the same light and field as r.", "The remaining notes are on the crystal's structure and ground state.", "The crystal lies 87 meV per atom above another structure of this formula, one from OQMD in space group C2/m."]}, "run_times": {"this_property": ["r²SCAN DFPT Raman tensors and χ⁽²⁾ with their ground state (14 atoms, 4×4×4 k-mesh, 8×8×8 k-mesh for the field's response in a reduced basis): 9.0 min on 16 vCPUs (AMD EPYC).", "r²SCAN DFPT Γ-point phonons, permittivity and Born charges with their ground state (14 atoms, 6×6×6 k-mesh, 8×8×8 k-mesh for the field's response in a reduced basis): 4.4 min on 16 vCPUs (AMD EPYC).", "Together these used 3.6 vCPU-hours."]}}